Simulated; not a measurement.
{"formula": "TaMnSi2", "space_group": "Immm", "property": "magnetic moments under pressure", "method": {"name": "r²SCAN, from cells of slightly less and more volume with the shape and atoms relaxed, at 0 K", "program": "dft", "known_error": "In our tests of r²SCAN on three strongly magnetic metals, the net moment's fall with pressure was within 12% of the measured one in two of them, but three times too small in YFe₂, and in 29 crystals whose d ln m/d ln V was 1 or more, another meta-GGA found no magnetic order in half, and typically differed by a factor of two in the rest."}, "notes": ["The values leave out spin–orbit coupling.", "The remaining notes are on the crystal's structure and ground state.", "r²SCAN can give a metal moments that are too large, or that the real one lacks, and can choose the wrong order."], "values": {"log_moment_slope_with_log_volume": 3.45, "hydrostatic_bulk_modulus_GPa": 194}, "structure": {"cell": {"a": 4.986, "b": 7.694, "c": 16.625}, "sites": [["Ta", "4i", 0, 0, 0.1424], ["Ta", "8l", 0, 0.2628, 0.4069], ["Mn", "4g", 0, 0.2492, 0], ["Mn", "8k", 0.25, 0.25, 0.25], ["Si", "4e", 0.2583, 0, 0], ["Si", "4f", 0.2575, 0.5, 0], ["Si", "4i", 0, 0, 0.3028], ["Si", "4j", 0.5, 0, 0.209], ["Si", "8l", 0, 0.3488, 0.1343]], "relaxed_in": "r²SCAN", "starting_structure": "a calculated one from the Open Quantum Materials Database"}, "ground_state": {"method": "r²SCAN", "program": "dft", "energy_above_hull_meV_per_atom": 20, "magnetic_order": "antiferromagnetic"}, "notes_on_the_results": {"notes": ["With 2% less and more volume (steps of 0.02 in ln V), and the shape and atoms relaxed, in the same magnetic order, the pressure changes by +4.08 and −3.68 GPa, which is a bulk modulus of 194 GPa. Each 1% of volume changes a by 0.34%, b by 0.28% and c by 0.39%.", "The integral of the spin density's size, which is 0.52 μB per atom, changes by −6.85% when squeezed and by +6.94% when stretched, so d ln m/d ln V is 3.45."]}, "run_times": {"this_property": ["r²SCAN relaxation in a fixed cell, 6 runs (48 atoms, 140 k-points, spin-polarised): from 84 s (3 steps) to 10 min (4 steps) on 16 vCPUs, summing to 31 min."]}}